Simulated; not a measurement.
{"formula": "CsMgZn3As2P", "space_group": "Pmm2", "property": "spin–orbit splittings at the band edges", "method": {"name": "r²SCAN with spin–orbit coupling", "program": "dft", "known_error": "In our tests on 11 semiconductors with no atom heavier than tellurium, r²SCAN's split-off energies were typically 5% under the measured ones (in Carrier and Wei, arXiv:cond-mat/0403409), while its gaps are usually too narrow, and its spin splittings have had only one test against measurement (Sakano et al., arXiv:1205.3005)."}, "notes": ["The bands, and so the gap, were made self-consistent with spin–orbit coupling, with no atom moved."], "values": {"r²SCAN_gap_without_the_coupling_eV": 0.54, "r²SCAN_gap_with_the_coupling_eV": 0.48, "valence_top_at": "Γ", "conduction_bottom_at": "Γ", "valence_split_off_energy_eV": 0.21, "valence_spin_splitting_meV": 0, "valence_spin_splitting_coefficient_α_eV_Å": "under 0.05", "conduction_spin_splitting_meV": 0, "conduction_spin_splitting_coefficient_α_eV_Å": "under 0.05"}, "structure": {"cell": {"a": 4.153, "b": 4.245, "c": 10.622}, "sites": [["Cs", "1a", 0, 0, 0], ["Mg", "1c", 0.5, 0, 0.3582], ["Zn", "1b", 0, 0.5, 0.3514], ["Zn", "1b", 0, 0.5, 0.6513], ["Zn", "1c", 0.5, 0, 0.6521], ["As", "1d", 0.5, 0.5, 0.2234], ["As", "1d", 0.5, 0.5, 0.7781], ["P", "1a", 0, 0, 0.5067]], "relaxed_in": "r²SCAN", "starting_structure": "a calculated one from the Open Quantum Materials Database"}, "ground_state": {"method": "r²SCAN", "program": "dft", "energy_above_hull_meV_per_atom": 6, "magnetic_order": "none"}, "notes_on_the_results": {"notes": ["Without the coupling, the valence edge at Γ has three levels within 95 meV. With it, the second pair of levels there lies 47 meV lower than the first, and the third 242 meV lower. That fits one threefold level which the crystal field has split, with a split-off energy of 205 meV, though the levels' orbitals weren't examined.", "Without the coupling, the conduction edge isn't a threefold level that lies clear of the other bands, so it gets no split-off energy.", "Spins at the valence edge: the band's two branches lie within 1 meV of each other. Near Γ they have no splitting that is linear in k, or one with a coefficient under 0.05 eV Å. The fit gives about 0.019, which is too small to be resolved here.", "Spins at the conduction edge: the band's two branches lie within 1 meV of each other. Near Γ they have no splitting that is linear in k, or one with a coefficient under 0.05 eV Å. The fit gives about 0.006, which is too small to be resolved here.", "The remaining notes are on the crystal's structure and ground state.", "At its size, the gap in r²SCAN is typically 20 to 40% too narrow, by our tests, and can be under half the real one."]}, "run_times": {"this_property": ["r²SCAN+SOC single point with band energies (8 atoms, 80 k-points, with a search for the band edges over many further k-points): 13 s on 16 vCPUs (AMD EPYC)."]}}